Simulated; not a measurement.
{"formula": "Ba4Sr4Ca5", "space_group": "I4/m", "property": "surface energy and work function", "of": {"face": "(5 1 0)", "termination": "2 Ba (out of Ba4Ca3), with Ca (out of Sr2Ca) at 0.30 Å, 2 Sr (out of Sr2Ca) at 3.10 Å, Ba2Ca3 (out of Ba4Ca3) at 3.44 Å and Sr2Ca at 3.76 Å beneath it as cut"}, "method": {"name": "r²SCAN on a slab", "program": "dft"}, "notes": ["The cut isn't flat, but goes round some atoms.", "The cut breaks 9.8 Ba–Sr (4.30 to 4.95 Å), 4.9 Ba–Ba (4.29 to 4.30 Å), 3.9 Sr–Ca (4.11 Å) and 2.0 Sr–Sr (4.26 Å) bonds per nm², for the two new faces together.", "The slab is bare and stoichiometric. A learned potential (PET-OMat) chose its cut and starting positions, from which r²SCAN relaxed it."], "caution": "Some of these results are doubtful; see the notes after them.", "structure": {"cell": {"a": 17.603, "c": 4.545}, "sites": [["Ba", "8h", 0.1479, 0.2329, 0], ["Sr", "8h", 0.0568, 0.633, 0], ["Ca", "2a", 0, 0, 0], ["Ca", "8h", 0.3268, 0.4587, 0]], "relaxed_in": "r²SCAN", "starting_structure": "a calculated one from the Alexandria database", "slab": {"atoms": 52, "thickness_A": 13.8, "surface_cell": {"a": 4.55, "b": 44.94, "gamma": 87.1}}}, "values": {"surface_energy_J_per_m2": null, "work_function_eV": null}, "ground_state": {"method": "r²SCAN", "program": "dft", "energy_above_hull_meV_per_atom": 17, "magnetic_order": "ferromagnetic"}, "notes_on_the_results": {"notes": ["More than 3.5 Å below the face, neighbouring atoms move 2.5 Å against each other as the slab relaxes, so it may no longer be a piece of this crystal. So its figures are unreliable, and none is given as a value.", "The remaining notes are on the crystal's structure and ground state.", "The crystal's relaxation moved far from the starting structure.", "DFT often gives a metal weak moments that the real one lacks, so this one's may not be real."], "on_the_method": {"known_error": "None applies, since it gives no value."}}, "run_times": {"this_property": ["The learned potential PET-OMat, first guess at the structure, which DFT may not use (13 atoms): 9 s on 4 vCPUs (AMD EPYC).", "The learned potential PET-OMat, screening and relaxations of candidate slabs, 4 runs (at most 96 atoms): from 27 s (1 face) to 3.7 min (15 faces) on 16 vCPUs (AMD EPYC), summing to 5.5 min.", "r²SCAN relaxation in a fixed cell, 3 runs (52 atoms, spin-polarised, cell with vacuum): from 20 min (9 k-points, 7 steps) to 62 min (8 k-points, 18 steps) on 16 vCPUs (AMD EPYC), summing to 1.8 h.", "r²SCAN relaxation in a fixed cell (65 atoms, 9 k-points, spin-polarised, cell with vacuum, 8 steps): 21 min on 32 vCPUs (AMD EPYC).", "r²SCAN single point, 7 runs (spin-polarised): from 6.9 min (13 atoms, 400 k-points) to 48 min (52 atoms, 20 k-points, cell with vacuum) on 16 vCPUs, summing to 2.5 h.", "Together these used 82 vCPU-hours.", "These runs were for 4 cuts of its faces together."]}}